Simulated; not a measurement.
{"formula": "Na3Cr(BO3)(PO4)", "space_group": "P2_1/m", "property": "altermagnetism and spin splitting", "method": {"name": "r²SCAN+U (U = 1 eV on Cr)", "program": "dft", "known_error": "Its classing of a given order agreed with a second analysis for all 137 antiferromagnets in our tests, so it is as sure as the calculated order and structure."}, "notes": ["In the calculated order, spins are opposed in half of the Cr–Cr pairs at 4.96 Å and in 1/4 at 5.19 Å. The real crystal's pattern can be another.", "The remaining notes are on the crystal's structure and ground state.", "In our tests on oxides, the gap in r²SCAN with a U missed measured ones by 0.5 eV on average, and was about as often too wide as too narrow.", "r²SCAN+U can choose the wrong magnetic order, or give one to a crystal that really has none."], "values": {"is_altermagnet": false, "largest_spin_moment_within_a_sphere_μB": 2.44}, "structure": {"cell": {"a": 5.195, "b": 6.472, "c": 8.825, "beta": 91.57}, "sites": [["Na", "2e", 0.2379, 0.25, 0.0714], ["Na", "4f", 0.2494, 0.5044, 0.7433], ["Cr", "2e", 0.7781, 0.25, 0.6651], ["B", "2e", 0.7256, 0.25, 0.9325], ["P", "2e", 0.2818, 0.25, 0.4216], ["O", "2e", 0.1258, 0.25, 0.566], ["O", "2e", 0.5247, 0.25, 0.8236], ["O", "2e", 0.5731, 0.25, 0.464], ["O", "2e", 0.6956, 0.25, 0.082], ["O", "2e", 0.9626, 0.25, 0.8612], ["O", "4f", 0.2154, 0.0614, 0.3211]], "relaxed_in": "r²SCAN+U (U = 1 eV on Cr)", "starting_structure": "a calculated one from the Materials Project"}, "ground_state": {"method": "r²SCAN+U", "program": "dft", "energy_above_hull_meV_per_atom": 17, "magnetic_order": "antiferromagnetic"}, "notes_on_the_results": {"notes": ["It isn't an altermagnet, since a translation takes one spin's atoms to the other's, which makes the two spins' bands the same at every k-point. None of the orders that were searched is one."]}}